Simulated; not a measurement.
{"material": "amorphous In₂O₃", "defect": "Gd in place of In", "method": "These results are calculated by density functional theory, in the hybrid HSE06 unless a key names another functional. The film is modelled by 6 periodic cells, with no surface, which were chosen from 8 for a low energy and a wide gap. First the learned potential PET-MAD-S 1.6 quenched them from the melt at about 60 K/ps, with springs to keep hot anions from pairing. r²SCAN then aged each by keeping whichever of over 100 local disturbances lowered it, and r²SCAN+rVV10 relaxed it to zero stress. Plain r²SCAN then relaxed its atoms once more. Each site is a random In atom of a cell. The film only relaxes about the defect, and isn't melted or annealed with it, so an impurity that was there during growth may be bonded otherwise. Our plane-wave PAW DFT code relaxed each charge at fixed volume and spin, first in r²SCAN (500 eV) from distorted starts and from the neighbouring charges' structures, and then in HSE06 (450 eV) from the best of those, at the k-point (¼, ¼, ¼), with Γ too for the band edges. Spin–orbit coupling and zero-point motion are left out. Charged cells have Kumagai and Oba's correction, and vertical levels that of Gake et al., both in our own code, with the film's dielectric constants from perturbation theory in r²SCAN, at Γ in one to three of its cells.", "known_error": "In our tests, mostly on vacancies, H and main-group guests in oxides and nitrides, a site's thermodynamic level in HSE06 moved by 0.05 eV in VASP at the same structures (root mean square), by 0.2 in a cell four times as large, and by 0.2 with 60% more starts, which moved a mean of six sites by 0.1. Most hardly moved, and a few by 1 eV or more. Those starts moved HSE06's vertical levels by 0.4 eV, and formation energies in both HSE06 and r²SCAN by 0.2, apart from two sites in Si₃N₄. Where we compared them, HSE06's gaps of such cells lay from about 1.5 eV under measured ones (SiO₂ and AlN) to about 1 over (Nb₂O₅), so whether a level near an edge is in a real film's gap isn't settled.", "check_against_measurements": "In HSE06, eleven vertical levels in amorphous oxides were 0.9 eV from measured absorption, photoemission and detrapping energies (root mean square), which misses our bar of 0.6, though an absorption also has the attraction that these leave out. The error in a change was 1.2 eV, against 2.1 for predicting none. HSE06's thermodynamic levels in two silicate glasses failed against redox potentials in melts: under 80% of pairs were in order, and changes were worse than predicting none. A melt compensates each charge and these cells don't, and the errors follow the defect's charge, by about 1 eV for each unit.", "warnings": ["Where a relaxed state has an unpaired hole on the film's anions, its spin was only tried parallel to the 4f shell's."], "definitions": "A level is the Fermi level at which two relaxed charges are equal in energy, whatever barrier lies between them. A vertical level keeps the atoms of its first charge, and has no attraction between electron and hole. Each method's edges are its own highest filled and lowest empty levels of the same cell with nothing added. They can be tail states, and they and the film's own traps can lie on the miscoordinated atoms that a fast quench leaves. U is the level at which a charge gains an electron less that at which it loses one. It is given only at sites where every carrier is on or beside the defect, and the spin on the Gd changes in both steps with no bond between anions made or broken, so its mean needn't be the difference of the mean levels. A carrier counts as spread if under about half of it lies in a sphere of 15 atoms' volume. So small a cell can't hold a shallow, hydrogen-like state. A state with no unpaired electron is spin-restricted. Each method has its own state of each charge, which is the lowest that it found, except that one with a spread carrier has to be 0.7 eV lower to count, and one with a carrier trapped elsewhere 0.5 eV. Charges that weren't tried can be lower, as the film itself can trap further carriers. A bond is any contact within 0.45 Å of the covalent radii's sum that no third atom bridges at over 80°. Formation energies have the Fermi level at the method's own valence edge, and exchange atoms with hcp Gd and tetragonal In. They leave out what the glass itself gained, where undoing the defect shows a gain. If the Gd held all the change, its formal valence would be the charge plus 3. An atom's spin or share is that in its Voronoi cell.", "charges_tried": ["+1", "0", "−1"], "site": "3 of 6", "place_angstrom": [10.21, 9.56, 6.38], "bonds_of_the_In_that_was_there_in_r2scan": "O at 2.11, O at 2.18, O at 2.18, O at 2.26, O at 2.30, O at 2.31, O at 2.50 Å", "the_host_cells_atoms_by_number_of_bonds_in_r2scan": {"In": {"5": 12, "6": 27, "7": 3}, "O": {"3": 9, "4": 54}}, "structure_before_relaxing_made_from_the_r2scan_host": {"lattice_angstrom": [[11.157, -0.24, 0.018], [-0.244, 11.034, -0.193], [0.017, -0.194, 11.084]], "positions_angstrom": {"In1": [0.47, 8.95, 3.51], "In2": [3.55, 8.64, 10.26], "In3": [1.09, 5.48, 7.4], "In4": [9.21, 4.5, 9.95], "In5": [7.95, 6.46, 6.85], "In6": [1.01, 10.67, 9.83], "In7": [0.74, 6.39, 1.38], "In8": [0.86, 4.03, 4.41], "In9": [8.56, 1.21, 9.35], "In10": [11.67, 1.39, 7.48], "In11": [6.11, 6.5, 10.21], "In12": [6.25, 3.25, 8.93], "In13": [3.61, 3.58, 2.26], "In14": [5.99, 6.28, 3.59], "In15": [4.14, 3.35, 5.49], "In16": [9.55, 10.64, 0.84], "In17": [5.46, 0.88, 3.47], "In18": [9.49, 3.65, 6.98], "In19": [9.84, 6.18, 4.03], "In20": [6.58, 3.97, 1.04], "In21": [2.51, 0.36, 5.22], "In22": [7.52, 0.49, 6.23], "In23": [6.46, 9.7, 0.56], "In24": [8.75, 7.3, 1.02], "In25": [5.17, 8.95, 5.55], "In26": [7.95, 8.87, 3.91], "In27": [1.12, 2.9, 10.88], "In28": [4.37, 0.89, 0.36], "In29": [7.74, 9.24, 8.67], "In30": [1.61, 0.7, 2.09], "In31": [5.0, 0.0, 8.32], "In32": [10.63, 7.41, 9.22], "In33": [3.22, 5.49, 10.63], "In34": [4.6, 6.03, 7.37], "In35": [2.7, 6.57, 4.72], "In36": [7.37, 3.56, 4.64], "In37": [2.17, 9.01, 7.15], "In38": [3.51, 8.71, 2.14], "In39": [9.76, 3.06, 2.04], "In40": [10.11, 0.87, 4.12], "In41": [3.2, 2.87, 8.47], "O42": [4.48, 7.74, 3.77], "O43": [10.48, 7.41, 2.28], "O44": [2.34, 7.29, 11.41], "O45": [11.59, 2.15, 3.17], "O46": [0.45, 10.48, 7.79], "O47": [2.77, 2.06, 6.6], "O48": [2.87, 4.49, 3.97], "O49": [7.67, 5.64, 0.16], "O50": [9.03, -0.25, 7.83], "O51": [0.63, 6.06, 5.23], "O52": [3.76, 10.48, 6.22], "O53": [8.0, 10.67, 10.46], "O54": [8.98, 1.17, 2.35], "O55": [1.64, 1.67, 9.26], "O56": [5.71, 4.85, 5.12], "O57": [0.26, 1.12, 0.41], "O58": [8.79, 10.46, 4.99], "O59": [6.82, 1.4, 8.03], "O60": [1.27, 7.44, 8.21], "O61": [9.19, 7.98, 7.71], "O62": [7.86, 4.43, 8.14], "O63": [9.8, 8.12, 4.79], "O64": [3.57, 1.82, 3.9], "O65": [5.04, 8.04, 0.63], "O66": [2.92, 9.96, 8.8], "O67": [5.2, 10.19, 10.09], "O68": [8.83, 2.22, 5.49], "O69": [5.4, 2.26, 1.7], "O70": [1.91, 7.46, 2.98], "O71": [3.68, 7.68, 6.34], "O72": [5.12, 5.07, 2.12], "O73": [2.73, 2.16, 1.0], "O74": [2.94, 5.16, 6.44], "O75": [2.05, 4.72, 1.01], "O76": [7.92, 3.87, 2.69], "O77": [4.59, 1.72, 9.54], "O78": [6.85, 7.59, 5.31], "O79": [4.83, 3.87, 7.57], "O80": [2.47, 10.46, 0.33], "O81": [7.9, 6.83, 2.96], "O82": [4.1, 6.83, 9.28], "O83": [-0.35, 10.62, 2.59], "O84": [10.3, 5.34, 8.24], "O85": [6.23, 9.78, 7.26], "O86": [6.24, 10.34, 4.36], "O87": [10.07, 2.36, 8.57], "O88": [10.81, 4.73, 2.88], "O89": [7.68, 2.82, 10.48], "O90": [2.0, 4.4, 9.26], "O91": [10.4, 3.61, 0.18], "O92": [8.73, 5.08, 5.48], "O93": [10.6, 9.11, 10.46], "O94": [0.36, 3.59, 6.43], "O95": [6.38, 6.82, 8.09], "O96": [7.57, 8.02, 10.38], "O97": [6.04, 2.02, 5.14], "O98": [8.12, 9.28, 1.8], "O99": [5.14, -0.52, 1.96], "O100": [1.11, 9.32, 5.44], "O101": [5.18, 4.52, 10.42], "O102": [0.42, 0.77, 5.58], "O103": [10.32, 6.18, 10.9], "O104": [2.32, 10.29, 3.16], "Gd105": [10.21, 9.56, 6.38]}}, "gap_in_hse06_ev": 2.2, "gap_in_r2scan_ev": 1.2, "levels": [{"charges": "+1/0", "above_valence_edge_in_hse06_ev": 0.67, "below_conduction_edge_in_hse06_ev": 1.53, "above_valence_edge_in_r2scan_ev": 0.06, "notes_on_hse06": ["Here the spin changes on the atoms beside the Gd, and hardly on the Gd itself."]}, {"charges": "0/−1", "above_valence_edge_in_hse06_ev": null, "below_conduction_edge_in_hse06_ev": null, "notes_on_hse06": ["Here there is no value, as a carrier is spread over the cell at charge −1."]}], "vertical_levels": [{"from_charge": "+1", "to_charge": "0", "above_valence_edge_in_hse06_ev": 2.57, "below_conduction_edge_in_hse06_ev": -0.37, "notes_on_hse06": ["Here it lies within the conduction band."]}], "states_in_hse06": [{"charge": "+1", "unpaired_electrons": 8, "carriers": "on or beside the defect", "lowest_of_the_charges_tried_at_fermi_levels": "below 0.67 eV", "formation_energy_in_r2scan_ev": -4.87, "correction_included_in_hse06_ev": 0.19, "bonds_of_the_added_Gd": "O at 2.21, O at 2.23, O at 2.28, O at 2.33, O at 2.35, O at 2.40, O at 2.51 Å", "atoms_with_most_spin": [{"atom": "Gd105", "spin": 6.96}, {"atom": "O46", "spin": 0.5, "from_the_added_atom_angstrom": 2.2, "bonds": "In at 2.09, In at 2.19, Gd at 2.21 Å"}, {"atom": "O50", "spin": 0.48, "from_the_added_atom_angstrom": 2.3, "bonds": "In at 2.15, In at 2.16, Gd at 2.33 Å"}], "other_minima": [{"uncorrected_energy_over_this_in_hse06_ev": 0.06, "unpaired_electrons": 8}, {"uncorrected_energy_over_this_in_hse06_ev": 0.24, "unpaired_electrons": 8, "carriers": "some trapped elsewhere in the film"}], "unpaired_electrons_tried_in_either_method": [8], "starts": {"HSE06": 4, "r²SCAN": 14}, "largest_force_ev_per_angstrom": 0.018, "relaxed_positions_of_atoms_that_moved_over_0.15_angstrom": {"In2": [3.39, 8.65, 10.34], "In13": [3.63, 3.71, 2.13], "In22": [7.43, 0.59, 6.14], "In25": [5.31, 8.93, 5.63], "In29": [7.83, 9.2, 8.78], "In32": [10.77, 7.34, 9.33], "In33": [3.07, 5.53, 10.41], "In37": [2.38, 8.89, 7.12], "In38": [3.64, 8.9, 2.31], "O44": [1.88, 7.21, 10.89], "O46": [0.08, 10.75, 8.05], "O50": [9.25, -0.3, 8.05], "O51": [0.7, 6.1, 5.09], "O52": [3.85, 10.45, 6.34], "O60": [1.08, 7.5, 7.9], "O61": [9.17, 7.88, 7.85], "O65": [4.81, 8.1, 0.69], "O66": [2.71, 9.93, 8.83], "O70": [2.02, 7.53, 2.83], "O85": [6.38, 9.79, 7.33], "O90": [1.97, 4.4, 9.07], "O96": [7.41, 8.02, 10.46], "O100": [1.26, 9.35, 5.48]}}, {"charge": "0", "unpaired_electrons": 7, "carriers": "on or beside the defect", "lowest_of_the_charges_tried_at_fermi_levels": "above 0.67 eV", "formation_energy_in_r2scan_ev": -4.81, "bonds_of_the_added_Gd": "O at 2.22, O at 2.26, O at 2.30, O at 2.31, O at 2.41, O at 2.42, O at 2.53 Å", "atoms_with_most_spin": [{"atom": "Gd105", "spin": 6.98}], "unpaired_electrons_tried_in_either_method": [7], "starts": {"HSE06": 1, "r²SCAN": 9}, "largest_force_ev_per_angstrom": 0.013, "relaxed_positions_of_atoms_that_moved_over_0.15_angstrom": {"In2": [3.45, 8.63, 10.37], "In38": [3.63, 8.89, 2.33], "O44": [2.0, 7.19, 11.03], "O46": [0.58, 10.57, 7.8], "O60": [1.14, 7.49, 7.99], "O61": [9.13, 7.88, 7.83], "O65": [4.86, 8.1, 0.73], "O70": [1.99, 7.55, 2.85]}}, {"charge": "−1", "unpaired_electrons": 8, "carriers": "some spread over the cell", "bonds_of_the_added_Gd": "O at 2.21, O at 2.25, O at 2.30, O at 2.31, O at 2.40, O at 2.42, O at 2.53 Å", "atoms_with_most_spin": [{"atom": "Gd105", "spin": 6.98}], "unpaired_electrons_tried_in_either_method": [8], "starts": {"HSE06": 2, "r²SCAN": 10}, "largest_force_ev_per_angstrom": 0.01, "relaxed_positions_of_atoms_that_moved_over_0.15_angstrom": {"In38": [3.63, 8.88, 2.32], "O44": [2.0, 7.19, 11.02], "O46": [0.58, 10.57, 7.8], "O60": [1.14, 7.49, 7.99], "O61": [9.14, 7.89, 7.82], "O65": [4.88, 8.09, 0.72], "O70": [2.0, 7.54, 2.85]}}]}